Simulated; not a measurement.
{"material": "amorphous Zn₇₅Hf₂₅ oxide", "nominal_atomic_percent": {"Hf": 11.11, "O": 55.56, "Zn": 33.33}, "how_its_cells_were_made": "The learned potential PET-MAD-S 1.6 cooled 6 melts of about 99 atoms (starting temperature 3400 to 4300 K) at 75 to 95 K/ps, with its pressure corrected to DFT's, to 45% of their starting temperature, and then to 300 K in a few ps. VASP, in r²SCAN+rVV10 without spin, then relaxed each glass's atoms and volume at 0 K. Springs kept the hot anions from pairing. So fast a quench leaves more disorder than a real glass has, and the composition may really crystallise or unmix.", "cell": "Number 3 of 6. One cell's values scatter about the glass's.", "atoms_in_the_cell": {"Hf": 11, "O": 55, "Zn": 33}, "structure": {"method": "A learned potential's quench, last relaxed in r²SCAN+rVV10 by our DFT code.", "cubic_cell_side_angstrom": 10.619, "positions_angstrom": {"Hf": [[3.94, 4.87, 1.67], [5.08, 4.36, 4.63], [2.98, 10.16, 3.03], [10.55, 5.35, 3.73], [2.46, 4.34, 6.58], [10.35, 7.78, 10.46], [4.42, 4.33, 9.33], [9.02, 0.1, 2.48], [7.18, 8.62, 6.63], [1.32, 0.38, 0.22], [6.31, 7.1, 10.0]], "O": [[3.58, 5.59, 7.97], [5.52, 5.57, 2.9], [9.37, 8.93, 1.39], [2.78, 8.8, 4.46], [0.41, 7.28, 4.23], [8.01, 1.73, 9.11], [3.68, 3.59, 3.19], [1.69, 7.12, 10.42], [3.0, 3.17, 8.4], [0.64, 9.89, 6.42], [8.46, 6.83, 10.18], [1.76, 1.01, 4.11], [2.68, 6.28, 2.38], [5.64, 2.83, 8.39], [8.43, 5.82, 3.24], [6.55, 4.84, 5.91], [0.97, 5.09, 7.78], [3.15, 8.23, 7.66], [0.86, 1.7, 9.29], [4.3, 8.87, 2.08], [1.51, 5.03, 4.94], [1.6, 9.42, 1.67], [6.23, 8.28, 4.81], [10.33, 4.0, 10.44], [5.45, 8.93, 9.89], [3.94, 5.91, 5.37], [0.31, 9.6, 9.85], [8.86, 4.43, 7.95], [7.86, 3.69, 0.84], [4.94, 3.38, 0.49], [9.11, 1.99, 3.13], [9.44, 4.4, 5.13], [3.11, 0.33, 9.74], [9.95, 9.92, 3.99], [2.63, 4.39, 0.15], [1.26, 2.6, 6.43], [6.17, 7.49, 7.83], [5.86, 0.96, 0.84], [8.52, 9.61, 7.67], [6.37, 0.05, 6.44], [10.58, 7.5, 8.41], [0.62, 3.93, 2.48], [4.55, 0.65, 3.81], [7.1, 10.47, 2.9], [2.63, 1.25, 1.61], [6.66, 7.75, 1.38], [4.61, 6.22, 0.14], [6.56, 3.1, 3.73], [10.44, 6.57, 1.65], [3.48, 0.46, 6.84], [8.74, 7.35, 6.12], [9.14, 1.74, 6.09], [10.16, 1.1, 0.96], [6.36, 5.18, 9.23], [4.1, 3.13, 5.88]], "Zn": [[9.75, 6.08, 7.52], [6.0, 10.21, 4.54], [5.64, 7.59, 3.06], [6.97, 4.13, 7.65], [3.93, 9.45, 8.92], [5.91, 9.65, 1.07], [1.07, 5.27, 0.9], [0.17, 0.91, 5.31], [6.7, 2.41, 10.35], [8.29, 2.76, 4.65], [8.42, 7.2, 1.86], [3.29, 1.54, 5.16], [7.17, 4.54, 2.38], [10.19, 8.56, 5.42], [7.97, 5.84, 5.15], [5.12, 1.42, 7.25], [9.68, 2.06, 9.73], [2.18, 1.43, 7.91], [3.14, 7.67, 0.99], [0.31, 8.41, 2.69], [4.08, 1.57, 0.32], [10.1, 3.39, 6.77], [8.03, 0.86, 7.42], [1.3, 3.75, 9.32], [8.58, 4.82, 9.94], [1.95, 6.83, 8.48], [10.38, 9.47, 8.04], [4.53, 6.94, 6.92], [2.52, 6.82, 4.29], [5.99, 1.59, 2.67], [9.67, 3.05, 1.57], [1.97, 2.62, 2.92], [2.53, 9.41, 6.27]]}}, "density": {"method": "The volume that VASP's r²SCAN+rVV10 gave after the learned potential's quench.", "known_error": "It was 4% from the measured density (root mean square) in 45 oxide glasses and dense films.", "g_per_cm3": 6.93}, "thermal_conductivity": {"method": "Calculated by the harmonic theory of Allen and Feldman, in r²SCAN+rVV10 without spin, by our plane-wave PAW DFT code. That relaxed the cell's atoms again at its volume, to 0.003 eV/Å, and found its force constants by perturbation theory, at 500 eV and Γ. They were interpolated to 4×4×4 wavevectors, with the long-ranged forces of the Born charges. A mode's diffusivity sums its couplings to the others by the heat flux, and we gave that sum's delta function a Gaussian's standard deviation of 0.92 meV, which is four spacings of the lower half of the modes. The modes have Bose–Einstein statistics, and the structure is frozen at every temperature. Anharmonicity, the long free paths of sound waves, any electrons' heat and a film's interfaces are left out.", "known_error": "It usually reads low, and it failed its check on films. For about 55 bulk oxide glasses at room temperature, it gave a median 0.8 of the measured value, and 0.65 to 1.1 for eight in ten. About a quarter of those were measured as diffusivities, which we multiplied by our own heat capacities. For 19 oxide and nitride films the median was 0.8 too, but that range was 0.5 to 1.6, and it predicted the changes between one laboratory's films no better than assuming none. In–Zn and In–Ga–Zn oxides read 0.45 to 0.75, and no oxide of Hf or Zr could be checked. Other temperatures are nearly unchecked, and the cold values can be much lower still, as Si₃N₄'s was at 100 K.", "cautions": ["Some of these results are doubtful; see the notes after them."], "at_300_k_w_per_m_k": 0.82, "along_x_y_and_z_at_300_k_w_per_m_k": [0.816, 0.806, 0.838], "by_temperature_w_per_m_k": {"100 K": 0.456, "150 K": 0.601, "200 K": 0.702, "250 K": 0.772, "300 K": 0.82, "400 K": 0.878, "500 K": 0.91, "600 K": 0.929}, "notes_on_the_results": {"cautions": ["In this cell, the Bragg reflections are near or over our limit for a glass, so there may be some crystalline order."]}}, "dielectric_response": {"method": "Perturbation theory in r²SCAN+rVV10 by our DFT code, on a shifted 2×2×2 mesh, with the ions' part from the harmonic modes at Γ. One soft mode can dominate that part in a cell.", "known_error": "These weren't themselves checked against measurements. In 356 oxide cells both constants were a median 2% above those of a method in VASP, whose static constant erred by about 25% against measured oxides. That one was 1.6 to 1.8 times too high for five of nine films with much La or Zr, and only 0.4 to 0.6 of the four highest measured constants, those of Nb₂O₅, SrTa₂O₆, LaLuO₃ and a bismuth borate.", "electronic_dielectric_constant": 4.17, "static_dielectric_constant": 17.1, "mean_born_charges_e": {"Hf": 4.8, "O": -2.25, "Zn": 2.15}}, "run_times": ["r²SCAN+rVV10 relaxation, perturbation theory with a field and Allen–Feldman sums in our DFT code (99 atoms): 714 s on 16 vCPUs (AMD EPYC)."]}